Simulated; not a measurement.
{"formula": "C4H6CuO5", "space_group": "Pmn2_1", "property": "dielectric response", "method": {"name": "r²SCAN+rVV10 finite displacements for the vibrations and the Born charges, by forces and Berry phases, and HSE06 perturbation theory for the electronic permittivity, at 0 K, in its magnetic order", "program": "dft", "known_error": "In our tests of this method on magnetic insulators in which HSE06 gave a value, most of them with a U, the electronic permittivity was typically 5% from the measured one (12 crystals, whose mean errors reached 10%), and the static one typically 7% (15, many measured at room temperature, whose mean errors reached 21%), but no tested crystal was molecular or hydrogen-bonded or was made of layers or chains."}, "notes": ["Perturbation theory here doesn't take r²SCAN with spin, so the electronic permittivity is HSE06's, on the same structure.", "Harmonic stretches of bonds to H lie several per cent above the real ones.", "Any group that turns in the real crystal, and would add to the static permittivity, is held here in one orientation.", "The indices and the reflectance, at normal incidence, hold well below the gap and above the vibrations, and the polarisability is by Clausius and Mossotti's relation. A single permittivity is a mean over directions, and the single index and the reflectance follow from the mean electronic permittivity. The principal indices are listed lowest first, and the birefringence is their spread.", "Tensors have x along a and y in the plane of a and b, and a Born tensor is that of the atom at its site's listed position, with a row for each direction of the field. An element's sites are numbered in the structure's order.", "The listed frequencies are harmonic, at Γ and transverse, with each degenerate set given once. Stability away from Γ wasn't calculated.", "The static permittivity is for a cell that keeps its shape, so it leaves out any part from a piezoelectric strain.", "The remaining notes are on the crystal's structure and ground state.", "r²SCAN binds monovalent Cu in oxides too weakly against divalent Cu and the metal, by about 0.1 eV for each Cu atom in our test against measurement. So it makes Cu₂O unstable against CuO and Cu, though the real one is stable.", "Without a U, the gap in r²SCAN+rVV10 of a compound with moments on an open d shell can be several times too narrow.", "r²SCAN+rVV10 can choose the wrong magnetic order, or give one to a crystal that really has none."], "caution": "The crystal's structure or ground state is in some doubt; see the notes after the results.", "values": {"static_permittivity": 3.89, "electronic_permittivity": 2.68, "ionic_permittivity": 1.22, "refractive_index": 1.64, "principal_refractive_indices": [1.602, 1.615, 1.691], "birefringence": 0.089, "reflectance_below_the_gap": 0.058, "electronic_polarisability_Å3_per_formula_unit": 11.9, "static_permittivity_tensor": [[3.84, 0, 0], [0, 3.53, 0], [0, 0, 4.31]], "electronic_permittivity_tensor": [[2.86, 0, 0], [0, 2.57, 0], [0, 0, 2.61]], "born_charges_e": [{"site": "Cu", "mean": 1.96, "tensor": [[2.21, 0, 0], [0, 1.6, -0.29], [0, -0.56, 2.09]]}, {"site": "H1", "mean": 0.07, "tensor": [[0.13, 0, 0], [0, 0.08, 0.02], [0, -0.02, 0]]}, {"site": "H2", "mean": 0.15, "tensor": [[0.09, 0, 0], [0, 0.15, 0.13], [0, 0.05, 0.19]]}, {"site": "H3", "mean": 0.55, "tensor": [[0.77, 0.28, -0.11], [0.22, 0.49, -0.04], [-0.12, 0.07, 0.37]]}, {"site": "H4", "mean": 0.03, "tensor": [[-0.02, 0.09, 0.05], [0.14, 0.01, 0.03], [0.06, 0.01, 0.1]]}, {"site": "C1", "mean": -0.01, "tensor": [[0.06, 0, 0], [0, -0.03, -0.09], [0, 0.07, -0.08]]}, {"site": "C2", "mean": -0.29, "tensor": [[-0.85, 0, 0], [0, 0.11, -0.3], [0, 0.05, -0.13]]}, {"site": "C3", "mean": 1.72, "tensor": [[1.85, -0.12, 1.25], [0.38, 1.4, -0.65], [0.54, -1.51, 1.9]]}, {"site": "O1", "mean": -1.07, "tensor": [[-1.22, 0, 0], [0, -0.97, -0.1], [0, -0.38, -1.02]]}, {"site": "O2", "mean": -1.29, "tensor": [[-0.96, 0.15, -0.42], [-0.3, -1.53, 0.51], [-0.08, 1.14, -1.37]]}, {"site": "O3", "mean": -1.4, "tensor": [[-1.85, -0.05, 1.13], [0.03, -0.84, -0.28], [0.95, -0.36, -1.52]]}], "infrared_active_frequencies_cm-1": [100, 104, 109, 145, 149, 165, 168, 173, 183, 187, 201, 210, 227, 231, 239, 257, 263, 281, 299, 316, 356, 363, 374, 411, 418, 490, 505, 582, 586, 610, 626, 632, 642, 649, 673, 752, 838, 840, 889, 890, 921, 1045, 1048, 1100, 1140, 1144, 1241, 1314, 1315, 1336, 1393, 1396, 1449, 1459, 1479, 1479, 1493, 1554, 1568, 1625, 1646, 1653, 3000, 3001, 3045, 3046, 3123, 3123, 3132, 3546, 3552, 3591], "permittivity_that_each_adds": [0.0, 0.0, 0.01, 0.03, 0.0, 0.01, 0.0, 0.0, 0.01, 0.04, 0.01, 0.0, 0.29, 0.02, 0.0, 0.02, 0.04, 0.01, 0.0, 0.03, 0.01, 0.01, 0.08, 0.01, 0.01, 0.01, 0.03, 0.05, 0.0, 0.01, 0.0, 0.07, 0.01, 0.08, 0.05, 0.01, 0.0, 0.0, 0.0, 0.0, 0.01, 0.0, 0.0, 0.01, 0.0, 0.0, 0.0, 0.0, 0.0, 0.02, 0.0, 0.0, 0.01, 0.02, 0.0, 0.0, 0.0, 0.04, 0.07, 0.01, 0.0, 0.0, 0.0, 0.0, 0.0, 0.0, 0.0, 0.0, 0.0, 0.0, 0.0, 0.01], "other_optical_frequencies_cm-1": [73, 107, 166, 219, 227, 269, 295, 398, 493, 513, 647, 658, 738, 921, 1104, 1242, 1351, 1491, 1530, 3133, 3595], "highest_polar_longitudinal_frequency_cm-1": 3613}, "structure": {"cell": {"a": 7.031, "b": 6.029, "c": 6.579}, "sites": [["Cu", "2a", 0, 0.0851, 0], ["H", "2a", 0, 0.4732, 0.5446], ["H", "2a", 0, 0.5861, 0.0872], ["H", "4b", 0.1103, 0.8575, 0.7054], ["H", "4b", 0.1264, 0.3275, 0.3547], ["C", "2a", 0, 0.427, 0.3843], ["C", "2a", 0, 0.631, 0.2492], ["C", "4b", 0.1769, 0.7748, 0.275], ["O", "2a", 0, 0.8006, 0.7784], ["O", "4b", 0.1958, 0.9478, 0.1667], ["O", "4b", 0.2005, 0.2842, 0.9028]], "relaxed_in": "r²SCAN+rVV10", "starting_structure": "a measured one from the Crystallography Open Database"}, "ground_state": {"method": "r²SCAN+rVV10", "program": "dft", "energy_above_hull_meV_per_atom": 114, "magnetic_order": "ferromagnetic", "kind_of_order_is_decided_in_this_method": false}, "notes_on_the_results": {"notes": ["Light that passes straight through the layers has indices of 1.615 and 1.691, which differ by 0.076.", "For a field straight across the layers the static permittivity is 3.53. Of the 1.22 that the ions add to the mean permittivity, 0.29 comes from the vibration at 227 cm⁻¹ (kinetic energy 59% O and 30% Cu). The polar vibrations' mean frequency, weighted by what each adds and taken over inverse squares, is 324 cm⁻¹. That leaves out those under 187 cm⁻¹, which together add only 0.06.", "The lowest optical vibration's kinetic energy is 52% O, 26% C and 17% Cu, and the highest one's 92% H.", "For comparison, the crystal was relaxed again and calculated wholly in PBEsol, with a U of 7 eV on Cu, without dispersion forces. Its volume there is 20.0% larger. Its gap on the k-mesh is then 1.97 eV. That gives a mean electronic permittivity of 2.67 and a static one of 3.53, with the lowest vibration at 66 cm⁻¹. That relaxation, and any run in PBEsol with phonons or Berry phases, count in this record's times, but not in its values.", "The remaining notes are on the crystal's structure and ground state.", "Its volume ends 5% smaller than in the measured structure from which it began. The calculation leaves out thermal and zero-point expansion.", "The magnetic order is undecided, since the lowest states are too close to rank with confidence."]}, "run_times": {"this_property": ["r²SCAN+rVV10 finite-difference Γ-point phonons with their ground state (32 atoms, 54 k-points, spin-polarised): 13 min on 16 vCPUs (Intel Xeon).", "r²SCAN+rVV10 single point with Berry-phase polarisation, 55 runs (32 atoms, 100 k-points, spin-polarised): 14 to 62 s each on 16 vCPUs, summing to 23 min.", "HSE06 single point (32 atoms, 3×3×3 k-mesh, spin-polarised): 34 s on 16 vCPUs (AMD EPYC).", "HSE06 DFPT permittivity and Born charges with their ground state (32 atoms, 3×3×3 k-mesh, further k-points of its own for the field's response, spin-polarised): 2.1 min on 32 vCPUs (AMD EPYC).", "PBEsol+U single point, 2 runs (32 atoms, 36 k-points, spin-polarised): 10 to 22 s each on 4 vCPUs (AMD EPYC).", "PBEsol+U search for the lowest filling of the orbitals (32 atoms, 12 k-points, spin-polarised, light settings): 21 s on 4 vCPUs (Intel Xeon).", "PBEsol+U relaxation, 3 runs (32 atoms, spin-polarised): from 12 s (36 k-points, 2 steps) to 39 s (36 k-points, 16 steps) on 16 vCPUs, summing to 75 s.", "PBEsol+U single point with band energies, 2 runs (32 atoms, 108 k-points, spin-polarised): 36 s (bands at 51 k-points) and 40 s (bands at 68 k-points) on 16 vCPUs.", "PBEsol+U DFPT Γ-point phonons, permittivity and Born charges with their ground state (32 atoms, 54 k-points, further k-points of its own for the field's response, spin-polarised): 2.5 min on 16 vCPUs (AMD EPYC).", "Together these used 12 vCPU-hours."]}}